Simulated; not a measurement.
{"formula": "VPt6Ga", "space_group": "P4/mmm", "property": "magnetic moments under pressure", "method": {"name": "r²SCAN, from cells of slightly less and more volume with the shape and atoms relaxed, at 0 K", "program": "dft", "known_error": "In our tests of r²SCAN on three strongly magnetic metals, the net moment's fall with pressure was within 12% of the measured one in two of them, but three times too small in YFe₂, and in 29 crystals whose d ln m/d ln V was 1 or more, another meta-GGA found no magnetic order in half, and typically differed by a factor of two in the rest."}, "notes": ["The values leave out spin–orbit coupling.", "The remaining notes are on the crystal's structure and ground state.", "r²SCAN can give a metal moments that are too large, or that the real one lacks, and can choose the wrong order."], "caution": "The crystal's structure or ground state is in some doubt; see the notes after the results.", "values": {"log_moment_slope_with_log_volume": 1.48, "hydrostatic_bulk_modulus_GPa": 246}, "structure": {"cell": {"a": 3.9, "c": 7.811}, "sites": [["V", "1a", 0, 0, 0], ["Pt", "1c", 0.5, 0.5, 0], ["Pt", "1d", 0.5, 0.5, 0.5], ["Pt", "4i", 0, 0.5, 0.2453], ["Ga", "1b", 0, 0, 0.5]], "relaxed_in": "r²SCAN", "starting_structure": "a calculated one, made by putting other elements into a structure from the Materials Project or the Crystallography Open Database and relaxing it with the learned potential PET-OMat"}, "ground_state": {"method": "r²SCAN", "program": "dft", "energy_above_hull_meV_per_atom": 0, "magnetic_order": "antiferromagnetic", "kind_of_order_is_decided_in_this_method": false}, "notes_on_the_results": {"notes": ["With 2% less and more volume (steps of 0.02 in ln V), and the shape and atoms relaxed, in the same magnetic order, the pressure changes by +5.19 and −4.66 GPa, which is a bulk modulus of 246 GPa. Each 1% of volume changes a by 0.33% and c by 0.34%.", "The integral of the spin density's size, which is 0.22 μB per atom, changes by −2.88% when squeezed and by +3.05% when stretched, so d ln m/d ln V is 1.48.", "The remaining notes are on the crystal's structure and ground state.", "The magnetic order is undecided, since the lowest states are too close to rank with confidence."]}, "run_times": {"this_property": ["r²SCAN relaxation in a fixed cell, 5 runs (16 atoms, 392 k-points, spin-polarised): from 17 s (2 steps) to 88 s (3 steps) on 16 vCPUs, summing to 4.6 min."]}}